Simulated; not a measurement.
{"formula": "TiRh3", "space_group": "Pm-3m", "property": "relaxed structure and ground state", "method": {"name": "BEEF-vdW", "program": "VASP 6.6.1", "in_general": "The crystal is relaxed with density functional theory in VASP, a plane-wave PAW code, using BEEF-vdW, a nonlocal van der Waals functional that was trained on molecules, solids and surfaces, with spin. DFT starts from a learned potential's guess (PET-MAD or PET-OMat) where that lies near the starting structure, and from the starting structure too where the guess goes far. A few collinear magnetic orders are tried wherever a moment survives, and the relaxation keeps the starting symmetry unless such an order lowers it. All this is at 0 K, for perfectly ordered crystals, without zero-point energy, spin–orbit coupling or a Hubbard U. VASP gives the energies, forces and stresses, and our own optimiser moves the atoms and the cell, with the stress corrected for the finite cutoff."}, "values": {"volume_Å3_per_atom": 14.44, "density_g_per_cm3": 10.25, "formation_energy_eV_per_atom": -0.617, "band_gap_eV": 0.0, "magnetic_order": "none"}, "structure": {"cell": {"a": 3.866}, "sites": [["Ti", "1a", 0, 0, 0], ["Rh", "3c", 0, 0.5, 0.5]], "relaxed_in": "BEEF-vdW", "starting_structure": "a measured one from the Crystallography Open Database", "before_relaxation": {"space_group": "Pm-3m", "cell": {"a": 3.822}, "sites": [["Ti", "1a", 0, 0, 0], ["Rh", "3c", 0, 0.5, 0.5]]}}, "measured": ["Measured at an unlisted temperature: a = 3.822 Å (Transactions of the American Institute of Mining, Metallurgical and Petroleum Engineers 215, 976, 1959; COD 1537861). The relaxed volume is 3.5% larger."], "notes_on_the_results": {"notes": ["Relaxed TiRh₃: space group Pm-3m, 4 atoms in the primitive cell, 14.44 Å³ per atom, 10.25 g/cm³", "Neighbours: Ti has 12 Rh at 2.73 Å [cuboctahedron]. Rh has 4 Ti at 2.73 Å and 8 Rh at 2.73 Å [cuboctahedron]. The shortest Ti–Ti distance is 3.87 Å.", "Formation energy: −0.617 eV per atom, from hcp Ti (space group P6_3/mmc) and fcc Rh (space group Fm-3m).", "Magnetism: no moments. No lower state came from starting with parallel or opposed spins.", "Band gap (BEEF-vdW): none, so it is a metal. The density of states at the Fermi level, averaged over about 0.1 eV, is 0.94 per eV per atom."]}, "run_times": {"this_calculation": ["VASP, BEEF-vdW single point, 9 runs (light settings): from 18 s (4 atoms, 432 k-points) to 2.2 min (8 atoms, 6×6×6 k-mesh, spin-polarised) on 16 vCPUs, summing to 8.3 min.", "The learned potential PET-OMat, finite-difference Hessian to precondition DFT's relaxation, 2 runs (4 atoms): 6 to 7 s each on 4 vCPUs (Intel Xeon).", "VASP, BEEF-vdW relaxation, 2 runs (4 atoms, 3 steps): 60 s (500 k-points) and 1.7 min (2,048 k-points) on 16 vCPUs (AMD EPYC).", "VASP, BEEF-vdW single point with band energies (4 atoms, 686 k-points, bands at 85 k-points): 36 s on 16 vCPUs (Intel Xeon).", "Together these used 3.1 vCPU-hours."]}}